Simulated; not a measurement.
{"formula": "Ru2Rh4Pd", "space_group": "R-3m", "property": "relaxed structure and formation energy", "method": {"name": "r²SCAN", "program": "dft", "known_error": "On alloys and other crystals with few anions or none in our tests, it missed measured formation enthalpies by 0.05 eV per atom and volumes by 1.5% on average. Its competing phases and elements may have used any of our builds. Put on one zero, their energies agreed within 0.13 meV per atom in nine of ten, but about one magnetic run in fifty ended in another state."}, "notes": ["A learned potential took the relaxation's first steps, and DFT finished it. No distortion of lower symmetry was looked for, except any that an order of spins or orbitals brings, so the crystal may be unstable against one.", "The hull is built from a list of measured and predicted phases of these elements, in the same method. Most of those were relaxed by a learned potential and then loosely by DFT, which in a few left the potential's cell as it was.", "In our tests the cohesive energies of 22 transition metals missed by 0.4 eV per atom on average, and a compound carries its elements' errors in proportion.", "The states at the Fermi level are averaged over about 0.1 eV.", "A label such as Rh1 counts that element's sites, in the structure's order.", "The formation energy is relative to hcp Ru, fcc Rh and fcc Pd (ferromagnetic in r²SCAN, unlike the real metal; the moments lower that metal by about 10 meV per Pd atom).", "Our list of phases has no other structure of this formula, so none was compared."], "values": {"formation_energy_eV_per_atom": 0.023, "energy_above_hull_meV_per_atom": 28, "cohesive_energy_eV_per_atom": 5.47, "band_gap_eV": 0.0, "states_at_fermi_level_per_eV_per_atom": 1.0, "unenhanced_sommerfeld_coefficient_mJ_per_K2_per_mol_of_atoms": 2.35, "density_g_per_cm3": 12.36, "volume_Å3_per_atom": 13.82, "magnetic_order": "none", "dimensions_of_bonding": 3, "is_polar": false, "nearest_neighbours_Å": {"Ru–Rh": 2.63, "Pd–Pd": 2.69}, "neighbours": {"Ru": "6 Rh (3 at 2.63 and 3 at 2.66 Å) and 6 Ru at 2.69 Å [cuboctahedron]", "Rh1": "3 Ru at 2.66 Å and 9 Rh (6 at 2.69 and 3 at 2.74 Å) [cuboctahedron]", "Rh2": "3 Ru at 2.63 Å, 6 Rh at 2.69 Å and 3 Pd at 2.78 Å [cuboctahedron]", "Pd": "6 Pd at 2.69 Å and 6 Rh at 2.78 Å [cuboctahedron]"}, "lowest_mixture_of_other_formulas": [{"formula": "RuRh", "space_group": "P-3m1", "share_of_atoms": 0.49, "formation_energy_eV_per_atom": -0.008, "structure_is_from": "Alexandria"}, {"formula": "RuRh8", "space_group": "I4/mmm", "share_of_atoms": 0.367, "formation_energy_eV_per_atom": -0.002, "structure_is_from": "Alexandria"}, {"formula": "Pd", "share_of_atoms": 0.143}], "energy_above_that_mixture_meV_per_atom": 28}, "structure": {"cell": {"a": 2.691, "c": 46.276}, "sites": [["Ru", "6c", 0, 0, 0.4289], ["Rh", "6c", 0, 0, 0.1422], ["Rh", "6c", 0, 0, 0.2836], ["Pd", "3a", 0, 0, 0]], "relaxed_in": "r²SCAN", "before_relaxation": {"source": "a calculated one from the Alexandria database", "space_group": "R-3m", "cell": {"a": 2.716, "c": 46.817}, "sites": [["Ru", "6c", 0, 0, 0.4289], ["Rh", "6c", 0, 0, 0.1423], ["Rh", "6c", 0, 0, 0.2837], ["Pd", "3a", 0, 0, 0]]}}, "notes_on_the_results": {"notes": ["No lower state came from starting with parallel or opposed spins."]}, "run_times": {"relaxation_and_ground_state": ["The learned potential PET-MAD, first guess at the structure, which DFT may not use (7 atoms): 14 s on 4 vCPUs (AMD EPYC).", "r²SCAN single point, 17 runs (7 atoms): from 8 s (392 k-points, light settings) to 21 s (338 k-points, spin-polarised, light settings) on 4 vCPUs (AMD EPYC), summing to 4.0 min.", "r²SCAN single point, 4 runs (spin-polarised, light settings): from 12 s (14 atoms, 200 k-points) to 35 s (28 atoms, 100 k-points) on 16 vCPUs (AMD EPYC), summing to 88 s.", "r²SCAN relaxation (7 atoms, 392 k-points, 5 steps): 17 s on 4 vCPUs (AMD EPYC).", "r²SCAN relaxation (7 atoms, 1,323 k-points, 4 steps): 12 s on 16 vCPUs (AMD EPYC).", "r²SCAN single point with band energies (7 atoms, 512 k-points, bands at 266 k-points): 22 s on 4 vCPUs (AMD EPYC).", "Together these used 46 vCPU-minutes."]}}